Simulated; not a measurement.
{"formula": "C12H10CdN2O8", "space_group": "P2/c", "property": "point defect", "of": {"defect": "S on O's site", "site": ["O", "4g", 0.253, 0.0512, 0.2042]}, "method": {"name": "HSE06 supercell at one k-point, with the atoms held where r²SCAN+rVV10 left them after a search in PBEsol, and corrected for its size", "program": "VASP 6.6.1, with our DFT code for the band gap and the permittivities, and pydefect 0.10.1 for the correction"}, "notes": ["Charges from +2 to −2 were calculated, in a supercell of 132 atoms whose images lie 11.0 Å apart. There, at one mean-value k-point, away from Γ, VASP relaxed 16 defect structures with PBEsol, and then, with r²SCAN+rVV10, the best at each charge that the defect held. A relaxation stops, often at its first step in the second functional, once it is predicted to gain under 4 meV more in the first or 8 meV in the second, and that gain is counted. One that runs out of steps may have up to 50 meV left. The size correction (after Kumagai and Oba) uses a static permittivity of 4.0 to 4.6 by axis. Of three sites it is on the one that is lowest at a charge of 0, by 1.18 and 1.39 eV in PBEsol. Its other charges were started only there, and on another site its levels may differ. Of the four sites that O has, only three were calculated.", "An electron that might trap itself beside it wasn't sought. Only the nearest neighbours are listed, so longer bonds may be left out.", "The remaining notes are on the crystal's structure and ground state.", "The gap in r²SCAN+rVV10 is typically 20 to 30% too narrow, by our tests."], "caution": "Some of these results are doubtful; see the notes after them.", "structure": {"cell": {"a": 8.299, "b": 7.274, "c": 10.585, "beta": 93.49}, "sites": [["N", "4g", 0.3508, 0.131, 0.1302], ["H", "4g", 0.0816, 0.2535, 0.5337], ["H", "4g", 0.1197, 0.1005, 0.6403], ["H", "4g", 0.2014, 0.071, 0.9725], ["H", "4g", 0.3559, 0.3565, 0.5916], ["H", "4g", 0.3853, 0.2082, 0.8222], ["Cd", "2e", 0, 0.5786, 0.25], ["C", "4g", 0.2555, 0.3874, 0.3465], ["C", "4g", 0.3155, 0.1327, 0.0033], ["C", "4g", 0.4042, 0.2921, 0.3996], ["C", "4g", 0.4191, 0.2116, 0.9226], ["C", "4g", 0.4377, 0.2908, 0.5297], ["C", "4g", 0.488, 0.2137, 0.1806], ["O", "4g", 0.0405, 0.1951, 0.6095], ["O", "4g", 0.1315, 0.388, 0.41], ["O", "4g", 0.253, 0.0512, 0.2042], ["O", "4g", 0.2604, 0.4717, 0.2428]], "relaxed_in": "r²SCAN+rVV10", "starting_structure": "a measured one from the Crystallography Open Database"}, "values": {"host_band_gap_eV": 3.53, "stable_charges": [1, 0], "transition_levels": [{"charges": "+1/0", "above_valence_band_eV": 0.04, "below_conduction_band_eV": 3.49}]}, "ground_state": {"method": "r²SCAN+rVV10", "program": "our DFT code", "energy_above_hull_meV_per_atom": 294, "magnetic_order": "none"}, "notes_on_the_results": {"notes": ["VASP then ran HSE06 on two of the defect's structures and on the perfect cell, with the atoms held. Those are the states that were stable in r²SCAN or might become so, and the hybrid hasn't tested any other charge. The valence-band top is the perfect cell's highest level, moved by r²SCAN's step from its k-point to the true top, and the gap of 3.5 eV is HSE06's by our DFT code.", "As the Fermi level rises through the gap, the defect's charge goes from +1 to 0. (+1/0) lies 0.04 eV above the valence-band top and 3.49 eV below the conduction-band bottom. No negative state was found to be stable in the gap.", "Counting from the valence-band top, the study from r²SCAN+rVV10's energies, in the same gap, has no level in the gap.", "At a charge of 0, it has 1 N at 1.71 Å and 1 H at 2.02 Å, where O had 1 N at 1.30 Å and 1 H at 1.68 Å, and lies 0.6 Å off the site. At a charge of +1, with one unpaired electron and 68% of the atoms' spin on one S, it has 1 N at 1.70 Å, where O had 1 N at 1.30 Å, and lies 0.6 Å off the site.", "At a charge of +1, HSE06 leaves a force of 0.7 eV/Å, net of any in the perfect cell, on an atom, so that state might gain up to some tenths of an eV by relaxing.", "The level (+1/0) lies so near the valence-band top that the charge +1 may not be stable. In the study in r²SCAN, the last hole at a charge of +1 is bound hardly more deeply, if at all, than one that traps itself in the perfect crystal, which gains perhaps 0.19 eV with its self-interaction avoided. So it may belong or pass to the host, and that charge may not be stable. HSE06 often makes so wide a gap too narrow, by a few tenths of an eV or, in the widest, by over 2 eV, so levels may lie further from one edge or both than is given, and one just inside the true gap may be missed.", "The remaining notes are on the crystal's structure and ground state.", "Its volume ends 6% smaller than in the measured structure from which it began. The calculation leaves out thermal and zero-point expansion."], "on_the_method": {"known_error": "This sort of defect wasn't checked systematically, but donors' levels deeper than 0.1 eV were 0.3 eV from measured ones on average, and anion vacancies' 0.5 eV."}}, "run_times": {"this_property": ["Our DFT code, r²SCAN single point, 2 runs (66 atoms): 14 s (18 k-points) and 15 s (75 k-points) on 16 vCPUs (AMD EPYC).", "Our DFT code, r²SCAN single point with band energies, 4 runs (66 atoms): from 11 s (18 k-points, bands at 10 k-points) to 20 s (18 k-points, bands at 46 k-points) on 16 vCPUs, summing to 62 s.", "Our DFT code, HSE06 single point with band energies (66 atoms, 18 k-points, bands at 3 k-points): 5.5 min on 32 vCPUs (Intel Xeon).", "Our DFT code, r²SCAN DFPT Γ-point phonons, permittivity and Born charges with their ground state (66 atoms, 24 k-points, further k-points of its own for the field's response): 4.6 min on 16 vCPUs (Intel Xeon).", "pydefect, finite-size charge corrections, 13 runs: 2 to 3 s each on 4 vCPUs (AMD EPYC), summing to 32 s.", "Its runs, timed or not, include those on the perfect crystal, and the semilocal search for the defect's structures."]}}